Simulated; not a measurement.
{"what": "Modifying a surface, as before an etch: added O, on bare Ge(100), with buckled dimers (p(2×2))", "coverage": "8 O atoms in the cell, which is 6.3 per nm², or 1 for each (1×1) cell of the unreconstructed face", "series": "The coverage changes, through 1, 2, 4, 8, 12, 16 and 24 in the cell.", "method": "Plane-wave PAW DFT in our DFT code, with a smooth cutoff centred on 570 eV, a Γ-centred 3×3 mesh, a dipole correction, and Gaussian smearing of 0.02 eV, extrapolated to zero. Slabs and gases were relaxed in r²SCAN+rVV10. RPBE, rev-vdW-DF2 and HSE06 are single points on the r²SCAN+rVV10 structures and lattice, and of those only rev-vdW-DF2 has dispersion. The cell keeps the untreated lattice, so a modified layer can be strained. Energies have no zero-point, thermal or spin–orbit terms, and none is a barrier. Each slab's energy had a search for lower electronic states, spin-polarised ones included (a lighter one in HSE06). Each gas is the lowest of a few shapes, in each functional's own lowest spin, which needn't be the measured ground state.", "starting_surface": "Ge₅₆H₁₆, over 128.0 Å². The slab was cut from the bulk crystal, with 7 atomic layers and an H-capped back. The lowest 2 layers and their H are held. The p(2×2) buckling stands in for the real face's closely related c(4×2).", "search": "Basin hopping with short anneals, on the learned potentials PET-MAD-XS and PET-MAD-S (1.6), which have no spin, tried 10,077 structures, with the added atoms on the surface, in its bonds and beneath it. From the lowest, 400 more were tried on another learned potential. The lowest structures with other added elements were also tried here, first on a learned potential. The surface's own atoms could move, but none was added or lost. A structure didn't count if a molecule had come off, if two like added atoms had bonded, if one lay among the held atoms, or if it stood over 6 Å above the starting top. DFT calculated 20 of them and relaxed 16, with PET-MAD-S choosing the optimiser's steps. The lowest in this cell needn't be the real surface's form, nor one that it can reach.", "known_errors": "This kind's check against measurements passed for structures, and missed for energies and levels. In r²SCAN+rVV10, 25 bond lengths of adatoms on metals, Si and Ge were off by a mean 1.3% (0.03 Å), and the commonest site was right in all 30 layers, though for I on Ni(100) the lowest structure was a rebuilt one, and not the measured overlayer. It overbound H, O, Cl and I on metals by a mean 12% of the bond to the free atom (0.41 eV in 14 cases, against a mark of 8%), and by 28% in the four with a halogen. On those 14, rev-vdW-DF2 erred by 12% and RPBE by 5%. They take the lowest calculated coverage, which can be below the measured one. In r²SCAN+rVV10, eight changes of a work function, ionisation energy or electron affinity were off by a mean 38% (0.51 eV, against a mark of 25%), and 11 of 12 measured signs were right. The largest error was 87% (2.6 eV), for O on diamond, where the search found a rebuilt layer that the real surface needn't have. No binding energy was checked on a semiconductor. Against nine measured enthalpies of reactions among main-group gases, the bare electronic energies were off by a mean 2% (0.16 eV) in r²SCAN+rVV10, 8% in RPBE, 5% in rev-vdW-DF2 and 2% in HSE06. Against four of tungsten's fluorides, which also lack spin–orbit coupling, r²SCAN+rVV10 overbound by a mean 7% (0.9 eV). Removal energies haven't been checked against measurements, and aren't etch rates. They can jump by several eV between coverages, with how well the hole heals. Of about 1,600 whose remaining atoms another calculation also reached, a fifth were over 10% lower with the rest in its lowest known form. RPBE's removal energies can be far below the others'. In one test each on Si, TiN and HfO₂, relaxing the slabs in RPBE at its own volume raised them by 1, 5 and 19% (up to 0.65 eV), which closed under a fifth of that difference. A second search, twice as hard and from another seed, ended over 0.05 eV a cell above or below the first in 3 of 78 plain overlayers, and in 33 of 76 rebuilt layers. Those 33 differed by a median 3% of the mean reaction energy (0.04 eV), and four by over 10%. On the same structures and one k-point, VASP differed from our DFT code by a mean 0.7% in both 173 reaction energies (0.01 eV) and 100 removal energies (0.03 eV). Lower structures can still have been missed. A rebuilt layer's shift of levels depends on the structure that its search ended in, which all the methods share. In 76 such layers a second search moved it by a mean 22% (0.24 eV) in r²SCAN+rVV10, and by up to 2 eV, with a change of sign. It moved 78 plain overlayers' shifts by a mean 4%, and seven of those by 0.05 to 0.5 eV.", "lowest_structure_in_r²SCAN+rVV10": "Back bonds broken in the cell: 8. Added atoms that lie beneath a neighbour: 4. Atoms other than H, N, O, S and halogens that lie over 1.2 Å from the starting places that they best match: 2 Ge (up to 5.7 Å; 2 lifted by over 1.5 Å, and at most 3.1).", "reaction_energies_eV (negative is downhill)": [{"reaction": "1/2 O₂(g) → O(surface)", "mean_from_the_starting_surface": {"r²SCAN+rVV10": -2.76, "RPBE": -2.37, "rev-vdW-DF2": -2.66, "HSE06": -2.6}, "methods_on_its_sign": "they agree", "mean_from_4_to_8_in_the_cell": {"r²SCAN+rVV10": -2.89, "RPBE": -2.49, "rev-vdW-DF2": -2.7, "HSE06": -2.75}}, {"reaction": "O(g) → O(surface)", "mean_from_the_starting_surface": {"r²SCAN+rVV10": -5.6, "RPBE": -5.26, "rev-vdW-DF2": -5.74, "HSE06": -5.31}, "methods_on_its_sign": "they agree"}, {"reaction": "H₂O(g) → O(surface) + H₂(g)", "mean_from_the_starting_surface": {"r²SCAN+rVV10": -0.28, "RPBE": -0.01, "rev-vdW-DF2": -0.24, "HSE06": 0.02}, "methods_on_its_sign": "too near zero to tell"}], "taking_off_an_atom": {"about": "The energy to take one atom of the surface into the gas, alone or with ligands from within 5 Å. PET-MAD-S ranked up to 12 unlike atoms that have enough within that reach, mostly with only their own and the nearest others, and DFT relaxed what the easiest of those left behind. That had no further search, so each value is an upper bound on its reaction's energy in this cell. A lone atom was taken from a modified site. Bonds and moves are net changes, since a like atom can drop into the hole. Only these products were tried.", "from_this_surface": [{"leaves_as": "Ge(g)", "its_unpaired_electrons_in_r²SCAN+rVV10": 2, "energy_eV": {"r²SCAN+rVV10": 5.01, "RPBE": 4.2, "rev-vdW-DF2": 4.64, "HSE06": 4.74}, "methods_on_the_sign": "they agree", "bonds_cut": {"Ge–Ge": 2, "Ge–O": 2}, "net_bonds_gained_by_the_rest": {"Ge–O": 2}, "atoms_tried": 9, "largest_move_of_the_rest_Å": 2.17}, {"leaves_as": "GeO(g)", "its_unpaired_electrons_in_r²SCAN+rVV10": 0, "energy_eV": {"r²SCAN+rVV10": 3.2, "RPBE": 1.93, "rev-vdW-DF2": 2.53, "HSE06": 2.78}, "methods_on_the_sign": "they agree", "bonds_cut": {"Ge–Ge": 2, "Ge–O": 1}, "net_bonds_gained_by_the_rest": {"Ge–O": 1}, "its_ligands": "It had 1 of its 1 ligand already.", "atoms_tried": 12, "largest_move_of_the_rest_Å": 0.79}], "from_the_starting_surface": [{"leaves_as": "Ge(g)", "its_unpaired_electrons_in_r²SCAN+rVV10": 2, "energy_eV": {"r²SCAN+rVV10": 5.17, "RPBE": 4.04, "rev-vdW-DF2": 4.58, "HSE06": 4.93}, "methods_on_the_sign": "they agree", "bonds_cut": {"Ge–Ge": 3}, "atoms_tried": 4, "largest_move_of_the_rest_Å": 0.74}]}, "the_modified_layer": {"about": "All in r²SCAN+rVV10, as means over each group. For the surface's own atoms, two numbers are the values before and after the modification. Bonds are judged by distance. A back bond joins two of the starting surface's atoms, other than H and terminal groups, and counts as broken once it's 25% longer or another atom has gone into it. ICOHP (more negative for a stronger covalent bond, and not a bond energy) and the bond order ICOBI come from our DFT code's own, still provisional projection, and compare only between bonds of the same elements. Bader's charges are left out where their basins are in doubt. Löwdin's depend on the projection, and show only trends.", "added_atoms": [{"atoms": "4 O, bonded to 2 Ge", "height_over_those_Å": 0.66, "Bader_charge_e": -1.25, "Löwdin_charge_e": -0.72, "O–Ge": {"length_Å": 1.785, "range_Å": [1.74, 1.81], "ICOHP_eV": -7.33, "ICOBI": 0.8}}, {"atoms": "4 O, bonded to 2 Ge, with at least one of those over 0.6 Å above it", "height_over_those_Å": 0.2, "Bader_charge_e": -1.28, "Löwdin_charge_e": -0.72, "O–Ge": {"length_Å": 1.78, "ICOHP_eV": -7.32, "ICOBI": 0.87}}], "lowest_and_highest_added_atom_over_the_starting_top_Å": [-1.03, 1.39], "mean_distance_to_the_nearest_like_added_atom_Å": {"O": 2.77}, "the_surface's_atoms": [{"atoms": "3 Ge, bonded to 1 O of the added atoms", "rise_Å": -0.43, "Bader_charge_e": [0.05, 0.69], "change_of_Löwdin_charge_e": 0.59, "back_bonds_an_atom": {"before": 3.3, "kept": 2.7, "broken": 0.7}, "kept_back_bonds": {"to": "Ge", "length_Å": [2.508, 2.524], "ICOHP_eV": [-4.72, -4.75], "ICOBI": [0.863, 0.81]}}, {"atoms": "3 Ge, bonded to 2 O of the added atoms", "rise_Å": -0.01, "Bader_charge_e": [0.02, 1.26], "change_of_Löwdin_charge_e": 0.86, "back_bonds_an_atom": {"before": 3.3, "kept": 2.0, "broken": 1.3}, "kept_back_bonds": {"to": "Ge", "length_Å": [2.485, 2.518], "ICOHP_eV": [-4.91, -4.81], "ICOBI": [0.869, 0.774]}}, {"atoms": "2 lifted Ge, bonded to 2 O of the added atoms", "rise_Å": 2.63, "Bader_charge_e": [0.07, 1.32], "change_of_Löwdin_charge_e": 0.8, "back_bonds_an_atom": {"before": 3.0, "kept": 0.0, "broken": 3.0}}, {"atoms": "1 Ge, bonded to 3 O of the added atoms", "rise_Å": 0.76, "Bader_charge_e": [0.03, 1.81], "change_of_Löwdin_charge_e": 1.04, "back_bonds_an_atom": {"before": 3.0, "kept": 1.0, "broken": 2.0}, "kept_back_bonds": {"to": "Ge", "length_Å": [2.441, 2.464], "ICOHP_eV": [-5.37, -5.22], "ICOBI": [0.932, 0.798]}}], "broken_back_bonds_in_the_cell": 8}, "levels_eV": {"about": "The edges are the highest filled and lowest empty levels on the mesh, from the vacuum over the top face. The whole slab's are often states of its untreated back. They are a thin slab's, which may be surface states, and aren't the bulk's ionisation energy or electron affinity.", "edges": {"r²SCAN+rVV10": {"before": {"whole_slab": [-4.97, -4.65]}, "after": {"whole_slab": [-5.49, -5.07]}}, "HSE06": {"before": {"whole_slab": [-5.07, -4.41]}, "after": {"whole_slab": [-5.65, -4.97]}}}, "rise_of_the_vacuum_level_over_the_held_atoms'_potential": {"r²SCAN+rVV10": 0.44, "RPBE": 0.44, "rev-vdW-DF2": 0.46, "HSE06": 0.5}}, "other_structures": {"others_that_r²SCAN+rVV10_relaxed_to_within_0.01_to_0.2_eV_a_cell": 2}, "structure": {"about": "Relaxed in r²SCAN+rVV10, in Cartesian Å, and without its 48 deepest atoms.", "cell": [[11.313, 0.0, 0.0], [0.0, 11.313, 0.0], [0.0, 0.0, 29.0]], "added": ["O 10.49 10.90 13.07", "O 5.22 5.69 13.05", "O 8.73 8.64 12.91", "O 3.64 7.72 12.32", "O 1.49 9.66 12.12", "O 6.95 4.04 11.75", "O 0.90 1.02 11.38", "O 2.87 2.87 10.64"], "others": ["Ge 9.23 9.99 13.97", "Ge 4.11 6.86 13.82", "Ge 10.92 6.06 11.76", "Ge 0.16 10.74 11.62", "Ge 5.68 5.29 11.40", "Ge 9.12 7.88 11.33", "Ge 2.70 8.71 11.21", "Ge 7.96 2.94 10.86", "Ge 7.06 7.02 10.15", "Ge 6.65 0.93 10.07", "Ge 9.93 4.42 10.05", "Ge 4.43 10.14 10.00", "Ge 1.24 7.02 9.98", "Ge 1.68 1.72 9.94", "Ge 9.96 9.76 9.93", "Ge 4.05 4.04 9.93", "Ge 5.71 8.50 8.68", "Ge 8.47 11.27 8.67", "Ge 11.29 2.92 8.64", "Ge 2.77 5.67 8.61", "Ge 5.66 2.74 8.58", "Ge 8.39 5.66 8.58", "Ge 2.89 0.06 8.56", "Ge 0.05 8.48 8.45"]}, "run_times": ["r²SCAN+rVV10 relaxation of the starting surface in our DFT code, with other functionals' single points (72 atoms): 644 s on 16 vCPUs (AMD EPYC).", "r²SCAN+rVV10 relaxations of a gas in our DFT code, with other functionals' single points, 6 runs (1 to 3 atoms): 29 to 800 s each on 8 vCPUs (AMD EPYC).", "relaxations with the treatment undone, on the learned potential PET-MAD-S (1.6): 29 s on 16 vCPUs (AMD EPYC).", "r²SCAN+rVV10 relaxations of the surfaces that products leave behind, in our DFT code, with other functionals' single points (71 atoms): 2,861 s on 16 vCPUs (AMD EPYC).", "HSE06 single points in our DFT code, from r²SCAN+rVV10's states, 2 runs (71 to 80 atoms): 111 to 132 s each on one H200.", "basin hopping on the learned potentials PET-MAD-XS and PET-MAD-S (1.6), 2 runs (80 atoms): 1,213 to 1,480 s each on 16 vCPUs (AMD EPYC).", "random changes to structures, with no calculation, 2 runs: 6 to 7 s each on 4 vCPUs (AMD EPYC).", "relaxations with a learned potential, and not DFT, 3 runs (80 atoms): 2 to 29 s each on one shared H100.", "r²SCAN+rVV10 relaxations of a coverage's candidates in our DFT code, with other functionals' single points (80 atoms): 4,884 s on 16 vCPUs (AMD EPYC).", "r²SCAN+rVV10 relaxations of the surfaces that products leave behind, in our DFT code, with other functionals' single points (79 atoms): 3,575 s on 32 vCPUs (AMD EPYC)."]}